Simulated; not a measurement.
{"formula": "Sr2CoHfO6", "space_group": "P4/mmm", "property": "magnetic moments under pressure", "method": {"name": "r²SCAN+U (U = 2.3 eV on Co), from cells of slightly less and more volume with the shape and atoms relaxed, at 0 K", "program": "dft", "known_error": "In our tests of r²SCAN on three strongly magnetic metals, the net moment's fall with pressure was within 12% of the measured one in two of them, but three times too small in YFe₂, and in 29 crystals whose d ln m/d ln V was 1 or more, another meta-GGA found no magnetic order in half, and typically differed by a factor of two in the rest."}, "notes": ["The values leave out spin–orbit coupling.", "The remaining notes are on the crystal's structure and ground state.", "r²SCAN+U can choose the wrong magnetic order, or give one to a crystal that really has none."], "caution": "The crystal's structure or ground state is in some doubt; see the notes after the results.", "values": {"log_moment_slope_with_log_volume": 0.41, "hydrostatic_bulk_modulus_GPa": 164}, "structure": {"cell": {"a": 4.053, "c": 7.739}, "sites": [["Sr", "2g", 0, 0, 0.2263], ["Co", "1c", 0.5, 0.5, 0], ["Hf", "1d", 0.5, 0.5, 0.5], ["O", "2e", 0, 0.5, 0.5], ["O", "2f", 0, 0.5, 0], ["O", "2h", 0.5, 0.5, 0.2326]], "relaxed_in": "r²SCAN+U (U = 2.3 eV on Co)", "starting_structure": "a calculated one from the Alexandria database"}, "ground_state": {"method": "r²SCAN+U", "program": "dft", "energy_above_hull_meV_per_atom": 73, "magnetic_order": "ferromagnetic"}, "notes_on_the_results": {"notes": ["With 2% less and more volume (steps of 0.02 in ln V), and the shape and atoms relaxed, in the same magnetic order, the pressure changes by +3.43 and −3.14 GPa, which is a bulk modulus of 164 GPa. Each 1% of volume changes a by 0.34% and c by 0.32%.", "The integral of the spin density's size, which is 0.33 μB per atom, changes by −0.79% when squeezed and by +0.86% when stretched, so d ln m/d ln V is 0.41. The net moment doesn't change.", "The remaining notes are on the crystal's structure and ground state.", "Another structure of this formula, one from the Materials Project in space group Fm-3m, lies 32 meV per atom below the crystal.", "The Co ions lie on a symmetry axis and, by a rough count from the net moment, may have their d level partly filled, and no run started from a Jahn–Teller distortion that alternates from ion to ion. So r²SCAN+U could have missed a gap that needs such a distortion, or an order of the orbitals or charges.", "The crystal comes out as a metal with its U, which suits insulators: a U favours moments, and an order of charges or orbitals that would open a gap can be missed."]}, "run_times": {"this_property": ["r²SCAN+U relaxation in a fixed cell, 5 runs (10 atoms, 720 k-points, spin-polarised): from 15 s (2 steps) to 31 s (4 steps) on 16 vCPUs (AMD EPYC), summing to 1.9 min."]}}